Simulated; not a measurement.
{"subject": "Segregation of Zn to the coherent interface of Cu(111) with two sheets of h-BN", "series": ["Guests at the coherent interface of Cu(111) with two sheets of h-BN, in which the guest changes", "Zn at the interfaces of Cu (fcc), in which the other material or the faces that meet changes"], "method": "Plane-wave PAW r²SCAN+rVV10, at a cutoff of 510 eV, with no spin–orbit coupling, zero-point energy or entropy. The periodic cell has 132 sites and one guest for every 0.66 nm² of the interface, 8.7 Å from its images. Its size is fixed, and its second interface, whose atoms are held, is 15.4 Å away across the Cu. The learned potential PET-MAD proposed forms at the interface from 17 starts. r²SCAN+rVV10 relaxed 5 of those forms, mostly the likeliest to be lowest. The perfect crystal, in a cell of 108 sites, was searched likewise. The starts had the guest both on sites and in holes, and an atom that it replaces goes to the perfect crystal. A guest beside a vacancy wasn't tried, and a large one may lie lower there. Nor was it tried on the sites of the BN or inside that, where it may lie lower. Relaxations ran to 0.015 eV/Å, looser than the program's default, on 6 k-points with a Gaussian smearing of 0.25 eV. Each energy is a single point on 37 k-points, at a smearing of 0.15 eV, with a search for lower electronic states, extrapolated to no smearing. In those the program solves a few k-points and interpolates to the rest, which isn't its default, and the search's trials take a coarser mesh. The other cells' meshes are about as dense. The other methods are such single points on r²SCAN+rVV10's lowest structures, scaled to their own volume of Cu: rev-vdW-DF2 (480 eV, lengths × 1.0138) and RPBE+D4 (480 eV, lengths × 0.998). Neighbours are an element's atoms up to 1.25 times as far as its nearest. A segregation energy is a form's energy less that of the guest's lowest form in the perfect crystal, so a negative one means that the interface binds it. Whether the guest would dissolve or precipitate isn't tested.", "known_errors": "In our tests on 6 cases at interfaces, twice the area moved the lowest segregation energy by 0.04 eV on average (8% of the mean size, and at most 0.11 eV), and the change in the work of separation by 0.07 eV on average (8% of the mean size, and at most 0.18 eV). Harder searches on other potentials found a form over 0.05 eV lower, in the bulk or at the interface, in none of 20 random cases, and on the faces in 4 of 20. None of those tests had a compound wire or SiO2. ", "lab_check": "Too few measurements could be compared to pass or fail our segregation energies at interfaces. Against the only one, a loosely measured enthalpy at Al's interface with Al₂O₃, r²SCAN bound the guest too weakly, by 57% of the measured size.", "clean_interface": {"method": "r²SCAN+rVV10", "surface_cells_of_wire_and_partner": [1, 1], "angle_between_their_shortest_lattice_vectors_deg": 0.0, "wire_strain_percent": 0, "partner_principal_strains_percent": [0.7, 0.7], "wire_thickness_A": 15.4, "partner_thickness_A": 6.4, "wire_atoms_in_a_full_layer": 12, "wire_atoms_added_at_the_interface": 0, "wires_outer_layers": [{"atoms": 12, "spacing_from_the_partners_first_layer_A": 3.12}], "pairs_across_the_interface": {"Cu-B": {"shortest_A": 3.44}, "Cu-N": {"shortest_A": 3.13}}, "work_of_separation_J_m2": 0.53, "work_of_parting_one_layer_within_the_wire_J_m2": 3.28, "found_by": "learned potentials' searches over translations and the number of the wire's atoms, with the lowest forms relaxed in r²SCAN+rVV10. The orientation and termination were chosen, and the interface was kept sharp."}, "in_the_perfect_crystal": [{"form": "in place of Cu", "r²SCAN+rVV10": {"site_without_the_guest": {"neighbours": "12 Cu at a mean 2.52 Å", "Voronoi_volume_A3": 11.3}, "guest_to_neighbours_A": {"Cu": [2.53, 2.53, 2.53, 2.53, 2.53, 2.53, 2.53, 2.53, 2.53, 2.53, 2.53, 2.53]}, "guest_Voronoi_volume_A3": 11.5, "largest_move_of_the_host_A": 0.02, "guest_Bader_charge_e": 0.24}}], "at_the_interface": [{"form": "in place of Cu, 1.6 Å from the plane (the roomiest site)", "such_places_per_nm2": 18.22, "r²SCAN+rVV10": {"site_without_the_guest": {"neighbours": "9 Cu at a mean 2.51 Å, 1 N at a mean 3.13 Å and 6 B at a mean 3.85 Å", "Voronoi_volume_A3": 13.8}, "guest_to_neighbours_A": {"Cu": [2.53, 2.53, 2.53, 2.53, 2.53, 2.53, 2.58, 2.58, 2.58], "N": [3.07], "B": [3.39, 3.39, 3.39, 4.21, 4.21, 4.22]}, "guest_Voronoi_volume_A3": 14.3, "largest_move_of_the_host_A": 0.05, "guest_Bader_charge_e": 0.2, "segregation_energy_eV": -0.19}}, {"form": "in place of Cu, 3.6 Å from the plane (the tightest site)", "such_places_per_nm2": 18.22, "r²SCAN+rVV10": {"site_without_the_guest": {"neighbours": "12 Cu at a mean 2.51 Å", "Voronoi_volume_A3": 11.2}, "guest_to_neighbours_A": {"Cu": [2.52, 2.52, 2.52, 2.53, 2.53, 2.53, 2.53, 2.53, 2.53, 2.53, 2.53, 2.53]}, "guest_Voronoi_volume_A3": 11.4, "largest_move_of_the_host_A": 0.05, "guest_Bader_charge_e": 0.27, "segregation_energy_eV": 0.04}}, {"form": "on a site of Cu, whose atom it has pushed into a hole, 1.6 Å from the plane", "such_places_per_nm2": 18.22, "r²SCAN+rVV10": {"site_without_the_guest": {"neighbours": "9 Cu at a mean 2.51 Å, 1 N at a mean 3.13 Å and 6 B at a mean 3.85 Å", "Voronoi_volume_A3": 13.8}, "guest_to_neighbours_A": {"Cu": [2.52, 2.52, 2.55, 2.55, 2.56, 2.56, 2.57, 2.57, 2.61, 2.61], "N": [3.38, 4.09, 4.09, 4.13, 4.13]}, "guest_Voronoi_volume_A3": 14.2, "largest_move_of_the_host_but_for_the_pushed_atom_A": 0.34, "guest_Bader_charge_e": 0.21, "segregation_energy_eV": 1.15}}, {"form": "on a site of Cu, whose atom it has pushed into a hole, 3.6 Å from the plane", "such_places_per_nm2": 18.22, "r²SCAN+rVV10": {"site_without_the_guest": {"neighbours": "12 Cu at a mean 2.51 Å", "Voronoi_volume_A3": 11.2}, "guest_to_neighbours_A": {"Cu": [2.45, 2.49, 2.51, 2.51, 2.53, 2.53, 2.53, 2.53, 2.54, 2.54, 2.55, 2.55]}, "guest_Voronoi_volume_A3": 11.3, "largest_move_of_the_host_but_for_the_pushed_atom_A": 0.28, "guest_Bader_charge_e": 0.26, "segregation_energy_eV": 1.34}}, {"form": "interstitial, on the plane", "such_places_per_nm2": 18.22, "r²SCAN+rVV10": {"nearest_site_of_the_clean_cell_A": 2.05, "guest_to_neighbours_A": {"Cu": [2.29, 2.29, 2.3], "N": [2.42, 2.43, 2.44], "B": [2.46, 2.47, 2.48]}, "guest_Voronoi_volume_A3": 13.7, "largest_move_of_the_host_A": 0.33, "guest_Bader_charge_e": 0.44, "segregation_energy_eV": 1.47}}], "lowest_form": {"segregation_energy_eV": {"r²SCAN+rVV10": -0.19, "rev-vdW-DF2": -0.19, "RPBE+D4": -0.28}, "agreement": "The methods agree on the sign. In r²SCAN+rVV10, rev-vdW-DF2 and RPBE+D4 the interface binds the guest. They span 0.09 eV, or 32% of the largest."}, "cohesion": {"method": "The cell is parted between its two materials by 13 Å of vacuum, with a dipole correction, and relaxed. The change in the work of separation is the guest's energy on the faces less that in its lowest form at the interface (Rice and Wang's measure), so a positive one strengthens it and a negative one embrittles it. This is ideal brittle parting, with no plasticity, and it matters only as far as the guest gathers there. r²SCAN+rVV10 relaxed 5 of the potential's forms on the faces. The two materials stay joined at the cell's second interface.", "lab_check": "This sort missed its lab check, of the sign of a guest's effect on adhesion. With the guest in the lowest form that counted on either face, r²SCAN (in some cases r²SCAN+rVV10) had the right sign in 12 of 13 cases where it lowers a measured adhesion, and in 6 of 11 where it raises one (3 of 11 before we found values on oxides' faces unsound, and stopped counting them). With the guest kept on the wire's face those were 9 of 13 and 9 of 11. Most of the measurements are loose, and a bare face can be far more reactive than a real one.", "with_the_guest_on_the_face_of_the_wire": {"form": "in place of Cu, 0.2 Å beyond the outermost plane of the face of Cu", "r²SCAN+rVV10": {"site_without_the_guest": {"neighbours": "9 Cu at a mean 2.51 Å"}, "guest_to_neighbours_A": {"Cu": [2.53, 2.53, 2.53, 2.53, 2.53, 2.53, 2.63, 2.63, 2.63]}, "largest_move_of_the_host_A": 0.02, "guest_Bader_charge_e": 0.19, "change_in_work_function_eV": 0.01, "segregation_energy_eV": -0.25}, "change_in_work_of_separation_eV_per_guest": {"r²SCAN+rVV10": -0.06, "rev-vdW-DF2": -0.05, "RPBE+D4": -0.1}, "at_this_coverage": {"r²SCAN+rVV10": {"J_m2": -0.01, "percent_of_the_clean_work": -2.8}}, "agreement": "In r²SCAN+rVV10 and RPBE+D4 it lowers the work of separation of the interface. In rev-vdW-DF2 the value is within 0.05 eV of zero. They span 0.05 eV, or 50% of the largest."}, "with_the_guest_on_the_face_of_the_other_material": {"form": "added, 3.2 Å beyond the outermost plane of the face of BN", "r²SCAN+rVV10": {"guest_to_neighbours_A": {"B": [3.54, 3.56, 3.58, 4.32, 4.35, 4.39], "N": [3.54, 3.56, 3.58, 4.32, 4.35, 4.39]}, "largest_move_of_the_host_A": 0.02, "guest_Bader_charge_e": 0.02, "change_in_work_function_eV": 0.18, "segregation_energy_eV": 1.82}, "change_in_work_of_separation_eV_per_guest": {"r²SCAN+rVV10": 2.02, "rev-vdW-DF2": 1.43, "RPBE+D4": 1.5}, "at_this_coverage": {"r²SCAN+rVV10": {"J_m2": 0.49, "percent_of_the_clean_work": 92.7}}, "agreement": "The methods agree on the sign. In r²SCAN+rVV10, rev-vdW-DF2 and RPBE+D4 it raises the work of this parting, which isn't the easiest. They span 0.59 eV, or 29% of the largest."}}, "structure": {"about": "The lowest form at the interface, relaxed in r²SCAN+rVV10, in Å, from the guest outwards. The interface is normal to z.", "cell": [[7.552, 4.36, 0.0], [-7.552, 4.36, 0.0], [-1.259, 0.727, 21.776]], "atoms": "Zn 0.00 0.00 0.00; Cu -2.53 0.00 -0.09; Cu -1.26 2.19 -0.09; Cu 1.26 2.19 -0.09; Cu -1.26 -2.19 -0.09; Cu 2.53 0.00 -0.09; Cu 1.26 -2.19 -0.09; Cu -1.26 0.73 -2.13; Cu 0.00 -1.46 -2.13; Cu 1.26 0.73 -2.13; N 0.00 0.00 3.07; B -1.26 0.72 3.06; B 0.00 -1.46 3.06; B 1.26 0.72 3.06; Cu -2.52 -1.45 -2.13; Cu 0.00 2.91 -2.13; Cu 2.52 -1.45 -2.13; N -2.51 0.00 3.06; N -1.25 2.18 3.06; N -1.25 -2.18 3.06; N 1.26 2.18 3.06; N 1.26 -2.18 3.06; N 2.52 0.00 3.06; B 0.00 2.90 3.05; B -2.51 -1.46 3.05; B 2.52 -1.46 3.05; Cu -3.78 -2.18 -0.09; Cu 3.78 -2.18 -0.09; Cu -3.78 0.73 -2.12; Cu 1.26 -3.64 -2.12; Cu 3.78 0.73 -2.12; Cu -1.25 -0.73 -4.17; Cu 0.01 1.45 -4.17; Cu 1.27 -0.73 -4.18; B -3.77 0.72 3.05; B -2.51 2.90 3.05; B 3.78 0.72 3.05; Cu -5.03 0.00 -0.09; Cu 5.04 0.00 -0.09; Cu -2.51 1.45 -4.18; Cu 0.01 -2.92 -4.18; Cu 2.53 1.45 -4.18; N -3.77 2.18 3.05; N -3.77 -2.18 3.05; N 0.00 4.36 3.05; Cu -5.03 -1.45 -2.12; Cu 5.04 -1.45 -2.12; Cu -3.77 -0.73 -4.17; Cu 3.78 -0.73 -4.17; Cu 2.52 -2.91 -4.17; N -5.03 0.00 3.05; N 5.04 0.00 3.05; B -5.03 -1.46 3.05; Cu 0.00 0.00 -6.23; B 0.01 -0.01 6.30; N -1.25 0.72 6.29; N 1.27 0.72 6.29; N 0.01 -1.46 6.29; Cu 6.30 0.72 -2.12; Cu 5.04 1.45 -4.17; Cu -2.51 0.00 -6.23; Cu -1.25 2.18 -6.23; Cu -1.25 -2.18 -6.23; Cu 1.26 2.18 -6.23; Cu 2.52 0.00 -6.23; Cu 1.26 -2.18 -6.23; B -1.25 2.17 6.30; B -2.51 0.00 6.30; B 1.27 2.17 6.30; B -1.25 -2.19 6.30; B 2.53 -0.01 6.30; B 1.27 -2.19 6.30; N 0.01 2.90 6.29; N -2.51 -1.46 6.29; N 2.53 -1.46 6.29; B -6.29 0.72 3.05; B 6.30 0.72 3.05; N -2.51 2.90 6.29; N -3.77 0.72 6.29; N 3.78 0.72 6.29; Cu 7.55 0.00 -0.09; Cu -6.28 -0.73 -4.17; Cu 6.30 -0.73 -4.17; Cu -3.77 -2.18 -6.23; Cu 3.78 -2.18 -6.23; B -3.77 2.17 6.30; B 0.01 4.35 6.30; B 3.78 2.17 6.30; Cu -5.03 0.00 -6.23; Cu 5.04 0.00 -6.23; B -5.03 0.00 6.30; B 5.04 -0.01 6.30; N -5.03 -1.46 6.29; Cu -1.26 0.72 -8.28; Cu 1.26 0.72 -8.28; Cu 0.00 -1.46 -8.28; Cu 0.00 2.90 -8.28; Cu -2.51 -1.46 -8.28; Cu 2.52 -1.46 -8.28; N -6.28 0.72 6.29; N 6.30 0.72 6.29; Cu -3.77 0.72 -8.28; Cu 2.52 2.90 -8.28; Cu -1.26 -3.64 -8.28; Cu 1.26 -3.64 -8.28; Cu 3.78 0.72 -8.28; Cu -1.25 0.72 9.41; Cu 1.27 0.72 9.41; Cu 0.01 -1.46 9.41; Cu 7.56 0.00 -6.23; Cu 5.04 -1.46 -8.28; Cu 0.01 2.90 9.41; Cu -2.51 -1.46 9.41; Cu 2.53 -1.46 9.41; Cu -2.51 2.90 9.41; Cu -3.77 0.72 9.41; Cu 3.78 0.72 9.41; Cu 0.01 1.45 -10.33; Cu -1.25 -0.73 -10.33; Cu 1.27 -0.73 -10.33; Cu -2.51 1.45 -10.33; Cu 0.01 -2.91 -10.33; Cu 2.53 1.45 -10.33; Cu -5.03 -1.46 9.41; Cu -3.77 -0.73 -10.33; Cu 1.27 3.63 -10.33; Cu 2.53 -2.91 -10.33; Cu 3.78 -0.73 -10.33; Cu -6.28 0.72 9.41; Cu 6.30 0.72 9.41; Cu 5.04 1.45 -10.33; Cu 6.30 -0.73 -10.33"}, "run_times": ["r²SCAN+rVV10 stresses of the perfect crystal, for its lattice, in the DFT code (1 atoms): 5 s on 16 vCPUs (AMD EPYC).", "relaxations with the learned potential PET-MAD, which propose the guest's sites, 3 runs (108 to 132 atoms): 141 to 245 s each on 16 vCPUs (AMD EPYC).", "r²SCAN+rVV10 relaxation, 18 runs (108 to 133 atoms): 99 to 1,312 s each on 8 vCPUs (AMD EPYC, AMD EPYC 9755, Intel Xeon).", "r²SCAN+rVV10 single point, with a search for lower electronic states, in the DFT code, 10 runs (108 to 133 atoms): 448 to 1,434 s each on 16 vCPUs (AMD EPYC, Intel Xeon).", "rev-vdW-DF2 stresses of the perfect crystal, for its lattice, in the DFT code (1 atoms): 6 s on 16 vCPUs (AMD EPYC).", "rev-vdW-DF2 single point, with a search for lower electronic states, in the DFT code, 3 runs (108 to 132 atoms): 297 to 550 s each on 16 vCPUs (AMD EPYC, AMD EPYC 9755, Intel Xeon).", "RPBE+D4 stresses of the perfect crystal, for its lattice, in the DFT code (1 atoms): 6 s on 16 vCPUs (AMD EPYC).", "RPBE+D4 single point, with a search for lower electronic states, in the DFT code, 3 runs (108 to 132 atoms): 388 to 1,003 s each on 16 vCPUs (Intel Xeon).", "rev-vdW-DF2 single point, with a search for lower electronic states, in the DFT code, 4 runs (132 to 133 atoms): 23 to 46 s each on one H100.", "RPBE+D4 single point, with a search for lower electronic states, in the DFT code, 4 runs (132 to 133 atoms): 21 to 40 s each on one H100.", "r²SCAN+rVV10 single point, with a search for lower electronic states, in the DFT code (132 atoms): 70 s on one H100."]}